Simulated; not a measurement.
{"formula": "Mg2Pd3Sb2", "space_group": "R3m", "property": "Bader charges", "method": {"name": "r²SCAN, with Bader's analysis of the density", "program": "our DFT code", "known_error": "In our tests on over 100 crystals, our DFT code's and VASP's mean charges of an element differed by 0.01 e in the median, and by about 0.3 e at most, in perchlorates, where our DFT code's match a calculation with all the electrons."}, "notes": ["Sites are numbered by element in the order of the structure's list, and are given only where an element's atoms differ by 0.05 e or more.", "A Bader charge is not an oxidation state: in a salt it's usually smaller, and in an alloy it also counts how the atoms share the space.", "Our own script averages the atoms' charges, and gives any maximum of the density on a bond between two like atoms of a non-metal or metalloid to those atoms.", "Electrons between the atoms, as in an electride, count as an atom's unless the density has a maximum there.", "The values leave out spin–orbit coupling."], "structure": {"cell": {"a": 4.542, "c": 22.038}, "sites": [["Mg", "3a", 0, 0, 0], ["Mg", "3a", 0, 0, 0.4896], ["Pd", "3a", 0, 0, 0.1221], ["Pd", "3a", 0, 0, 0.6198], ["Pd", "3a", 0, 0, 0.8716], ["Sb", "3a", 0, 0, 0.2485], ["Sb", "3a", 0, 0, 0.7434]], "relaxed_in": "r²SCAN", "starting_structure": "a calculated one from the Open Quantum Materials Database"}, "values": {"mean_charges_e": {"Mg": 1.62, "Pd": -0.94, "Sb": -0.21}, "charges_of_unlike_sites_e": {"Pd1": -1.12, "Pd2": -0.98, "Pd3": -0.73, "Sb1": -0.02, "Sb2": -0.39}, "mean_basin_volumes_Å3": {"Mg": 6.1, "Pd": 22.1, "Sb": 26.4}}, "ground_state": {"method": "r²SCAN", "program": "our DFT code", "energy_above_hull_meV_per_atom": 27, "magnetic_order": "none"}, "run_times": {"this_property": ["Our DFT code, r²SCAN single point with Bader charges (7 atoms, 864 k-points): 29 s on 4 vCPUs (AMD EPYC)."]}}